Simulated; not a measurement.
{"formula": "Sr2CaP2", "space_group": "Ibam", "property": "point defect", "of": {"defect": "La on Sr's site"}, "method": {"name": "DD-RSH-CAM supercell at one k-point, with the atoms held where r²SCAN+rVV10 left them after a search in PBEsol, and corrected for its size", "program": "VASP 6.6.1, with our DFT code for the band gap and the permittivities, and pydefect 0.10.1 for the correction", "known_error": "Seventeen donors' levels were 0.19 eV from measured ones on average, but the six deeper than 0.1 eV were 0.4 off and the worst 1.7."}, "notes": ["Charges from +1 to −3 were calculated, in a supercell of 50 atoms whose images lie 11.9 Å apart. There, at one mean-value k-point, away from Γ, VASP relaxed 19 defect structures with PBEsol, and then, with r²SCAN+rVV10, the best at each charge that the defect held. A relaxation stops, often at its first step in the second functional, once it is predicted to gain under 4 meV more in the first or 8 meV in the second, and that gain is counted. One that runs out of steps may have up to 50 meV left. The size correction (after Kumagai and Oba) uses a static permittivity of 11 to 43 by axis.", "Where La has a partly filled d or f shell, its levels are less sure, since its structures and spins come from semilocal functionals, and a hybrid too can misplace such a shell.", "Each charge's spin was chosen at a k-point that splits degenerate levels, and in PBEsol unless another came close there, so a higher one may be the true one. Only the nearest neighbours are listed, so longer bonds may be left out.", "The remaining notes are on the crystal's structure and ground state.", "The gap in r²SCAN+rVV10 is typically 20 to 30% too narrow, by our tests."], "caution": "Some of these results are doubtful; see the notes after them.", "values": {"host_band_gap_eV": 2.24, "stable_charges": null, "transition_levels": [{"charges": "+1/0", "above_valence_band_eV": null, "below_conduction_band_eV": null}, {"charges": "0/-1", "above_valence_band_eV": null, "below_conduction_band_eV": null}]}, "structure": {"cell": {"a": 7.665, "b": 11.888, "c": 6.544}, "sites": [["Sr", "8j", 0.1401, 0.3535, 0], ["Ca", "4a", 0, 0, 0.25], ["P", "8j", 0.2471, 0.1105, 0]], "relaxed_in": "r²SCAN+rVV10", "starting_structure": "a calculated one from the Alexandria database"}, "ground_state": {"method": "r²SCAN+rVV10", "program": "our DFT code", "energy_above_hull_meV_per_atom": 49, "magnetic_order": "none"}, "notes_on_the_results": {"notes": ["VASP then ran DD-RSH-CAM on five of the defect's structures and on the perfect cell, with the atoms held. Those are the states that were stable in r²SCAN or might become so, with any other spin that lay lowest in PBEsol but that neither of the two could hold, and the hybrid hasn't tested any other charge. The valence-band top is the perfect cell's highest level, moved by r²SCAN's step from its k-point to the true top, and the gap of 2.2 eV is DD-RSH-CAM's by our DFT code. DD-RSH-CAM's share of exact exchange falls from 100% at short range to 15% at long range, which is the inverse of the crystal's electronic permittivity, and is half way between at 0.4 Å.", "The study in r²SCAN has these doubts. At a charge of 0 the electron settles on La, whose empty 4f levels r²SCAN puts too low, so that charge's energy and levels aren't settled. The hybrid ran only on its structures, so a level beside a charge of 0 isn't settled here either.", "As the Fermi level rises through the gap, the defect's charge seems to go from +1 to 0, then −1. (+1/0) isn't settled, and came out 1.89 eV above the valence-band top and 0.35 eV below the conduction-band bottom. (0/−1) isn't settled, and came out 2.18 eV above the valence-band top and 0.06 eV below the conduction-band bottom.", "Counting from the valence-band top, the study from r²SCAN+rVV10's energies, in HSE06's gap of 2.0 eV, has (+1/0) at 1.65 eV. That puts (+1/0) 0.32 eV below HSE06's conduction-band bottom. That study's energy at a charge of 0 isn't plain r²SCAN's, whose self-interaction tends to spread a carrier. The trapped electron's energy is taken from its orbital, as calculated in the same structure without that carrier. Not all of that study's levels are settled.", "At a charge of +1, it has 5 P at 2.89 to 3.24 Å and 2 Ca at 3.67 Å, where Sr had 5 P at 3.00 to 3.41 Å and 2 Ca at 3.65 Å. At a charge of 0, with one unpaired electron and 41% of the atoms' spin on one La, it has 5 P at 2.92 to 3.30 Å and 2 Ca at 3.65 Å, where Sr had 5 P at 3.00 to 3.41 Å and 2 Ca at 3.65 Å. At a charge of −1, with two unpaired electrons and 45% of the atoms' spin on one La, it has 5 P at 2.92 to 3.37 Å and 2 Ca at 3.70 Å, where Sr had 5 P at 3.00 to 3.41 Å and 2 Ca at 3.65 Å.", "With self-interaction taken out, the study in r²SCAN traps an electron 0.32 eV from the conduction-band bottom, at a charge of 0. Methods can differ by half an eV or more on such a carrier, even on one structure.", "No starting structure put a second electron into the first one's distortion, so a state with two may lie lower than any here, which would deepen its level or add one."]}, "run_times": {"this_property": ["Our DFT code, r²SCAN DFPT permittivity and Born charges with their ground state (10 atoms, 48 k-points, further k-points of its own for the field's response): 29 s on 16 vCPUs (Intel Xeon).", "Our DFT code, RPA@r²SCAN dielectric matrix at one q-point with its ground state (10 atoms, 3 k-points, 1,244 empty bands, 150 eV screening cutoff): 57 s on 16 vCPUs (Intel Xeon).", "Our DFT code, DD-RSH-CAM single point (10 atoms, 32 k-points): 50 s on 16 vCPUs (Intel Xeon).", "Our DFT code, DD-RSH-CAM's screened stand-in single point with band energies (10 atoms, 32 k-points, bands at 1 k-point): 59 s on 16 vCPUs (AMD EPYC).", "Our DFT code, r²SCAN single point, 2 runs (10 atoms): 6 s (32 k-points) and 10 s (144 k-points) on 4 vCPUs (AMD EPYC).", "Our DFT code, r²SCAN single point with band energies, 3 runs (10 atoms): from 7 s (32 k-points, bands at 4 k-points) to 14 s (32 k-points, bands at 63 k-points) on 4 vCPUs, summing to 33 s.", "Our DFT code, HSE06 single point with band energies (10 atoms, 32 k-points, bands at 1 k-point): 48 s on 16 vCPUs (Intel Xeon).", "Our DFT code, r²SCAN DFPT Γ-point phonons, permittivity and Born charges with their ground state (10 atoms, 48 k-points, further k-points of its own for the field's response): 56 s on 16 vCPUs (AMD EPYC).", "Our DFT code, r²SCAN DFPT Γ-point phonons with their ground state (10 atoms, 240 k-points): 97 s on 16 vCPUs (Intel Xeon).", "pydefect, finite-size charge corrections, 31 runs: 2 to 3 s each on 4 vCPUs, summing to 72 s.", "Its runs, timed or not, include those on the perfect crystal, and the semilocal search for the defect's structures."]}}